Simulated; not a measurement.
{"formula": "Sr6Al2Bi", "space_group": "Immm", "property": "relaxed structure and formation energy", "method": {"name": "r²SCAN", "program": "dft", "known_error": "On alloys and other crystals with few anions or none in our tests, it missed measured formation enthalpies by 0.05 eV per atom and volumes by 1.5% on average. Its competing phases and elements may have used any of our builds. Put on one zero, their energies agreed within 0.13 meV per atom in nine of ten, but about one magnetic run in fifty ended in another state."}, "notes": ["A learned potential took the relaxation's first steps, and DFT finished it. No distortion of lower symmetry was looked for, except any that an order of spins or orbitals brings, so the crystal may be unstable against one.", "The values with spin–orbit coupling rest on a further run, with no atom moved and the spins started along c. All the others leave it out.", "The hull is built from a list of measured and predicted phases of these elements, in the same method. Most of those were relaxed by a learned potential and then loosely by DFT, which in a few left the potential's cell as it was.", "Without spin–orbit coupling, which lowers free atoms of Tl, Pb, Bi and Po, the cohesive energy is too high.", "The states at the Fermi level are averaged over about 0.1 eV.", "A label such as Sr1 counts that element's sites, in the structure's order.", "The formation energy is relative to fcc Sr (ferromagnetic in r²SCAN, unlike the real metal; the moments lower that metal by about 8 meV per Sr atom), fcc Al and rhombohedral Bi.", "Our list of phases has no other structure of this formula, so none was compared."], "caution": "Some of these results are doubtful; see the notes after them.", "structure": {"cell": {"a": 10.646, "b": 11.233, "c": 11.963}, "sites": [["Sr", "8l", 0, 0.2929, 0.2339], ["Sr", "8m", 0.2006, 0, 0.1694], ["Sr", "8n", 0.2705, 0.3184, 0], ["Al", "4g", 0, 0.1296, 0], ["Al", "4i", 0, 0, 0.3911], ["Bi", "2b", 0, 0.5, 0.5], ["Bi", "2d", 0.5, 0, 0.5]], "relaxed_in": "r²SCAN", "before_relaxation": {"source": "a calculated one from the Alexandria database", "space_group": "Immm", "cell": {"a": 10.74, "b": 11.13, "c": 11.88}, "sites": [["Sr", "8l", 0, 0.2892, 0.2378], ["Sr", "8m", 0.207, 0, 0.1741], ["Sr", "8n", 0.2693, 0.3164, 0], ["Al", "4g", 0, 0.1265, 0], ["Al", "4i", 0, 0, 0.3901], ["Bi", "2b", 0, 0.5, 0.5], ["Bi", "2d", 0.5, 0, 0.5]]}}, "values": {"formation_energy_eV_per_atom": -0.354, "energy_above_hull_meV_per_atom": 90, "cohesive_energy_eV_per_atom": 2.6, "band_gap_eV": 0.0, "states_at_fermi_level_per_eV_per_atom": 0.48, "unenhanced_sommerfeld_coefficient_mJ_per_K2_per_mol_of_atoms": 1.13, "density_g_per_cm3": 3.66, "volume_Å3_per_atom": 39.74, "magnetic_order": "ferromagnetic", "kind_of_order_is_decided_in_this_method": true, "net_moment_μB_per_formula_unit": 1.04, "formation_energy_with_spin_orbit_eV_per_atom": -0.347, "band_gap_with_spin_orbit_eV": 0.0, "states_at_fermi_level_with_spin_orbit_per_eV_per_atom": 0.49, "dimensions_of_bonding": 3, "is_polar": false, "nearest_neighbours_Å": {"Al–Al": 2.61, "Sr–Al": 3.28, "Sr–Bi": 3.53}, "neighbours": {"Sr1": "2 Al at 3.35 and 3.79 Å, 2 Bi at 3.64 and 3.94 Å and 8 Sr at 4.00 to 4.20 Å", "Sr2": "3 Al (2 at 3.28 and 1 at 3.41 Å), 1 Bi at 3.78 Å and 10 Sr at 4.00 to 4.46 Å", "Sr3": "3 Al (2 at 3.44 and 1 at 3.58 Å), 1 Bi at 3.53 Å and 9 Sr at 4.02 to 4.46 Å [1 more Bi at 4.33 Å]", "Al1 and Al2": "1 Al at 2.61 to 2.91 Å and 8 Sr at 3.28 to 3.79 Å", "Bi1": "8 Sr (4 at 3.78 and 4 at 3.94 Å) [4 more Sr at 4.33 Å]", "Bi2": "8 Sr (4 at 3.53 and 4 at 3.64 Å)"}, "lowest_mixture_of_other_formulas": [{"formula": "Sr14Al8Bi3", "space_group": "R-3", "share_of_atoms": 0.694, "formation_energy_eV_per_atom": -0.524, "structure_is_by_analogy": true}, {"formula": "Sr", "share_of_atoms": 0.232}, {"formula": "Sr5Bi3", "space_group": "P6_3/mcm", "share_of_atoms": 0.074, "formation_energy_eV_per_atom": -1.086, "structure_is_from": "the Materials Project"}], "energy_above_that_mixture_meV_per_atom": 90}, "notes_on_the_results": {"notes": ["DFT often gives a metal weak moments that the real one lacks, so this one's may not be real."]}, "run_times": {"relaxation_and_ground_state": ["The learned potential PET-MAD, first guess at the structure, which DFT may not use (18 atoms): 15 s on 4 vCPUs (AMD EPYC).", "r²SCAN single point (18 atoms, 16 k-points, spin-polarised): 45 s on 4 vCPUs (Intel Xeon).", "r²SCAN single point, 8 runs (light settings): from 10 s (18 atoms, 72 k-points) to 2.0 min (36 atoms, 32 k-points, spin-polarised) on 16 vCPUs, summing to 5.8 min.", "r²SCAN relaxation, 4 runs (18 atoms): from 16 s (5×5×5 k-mesh, 4 steps) to 72 s (72 k-points, spin-polarised, 7 steps) on 16 vCPUs, summing to 2.3 min.", "r²SCAN single point with band energies (18 atoms, 5×5×5 k-mesh, bands at 70 k-points, spin-polarised): 40 s on 16 vCPUs (AMD EPYC).", "r²SCAN single point with density of states (18 atoms, 3×3×3 k-mesh, 6×6×6 k-mesh for the density of states, spin-polarised): 20 s on 16 vCPUs (AMD EPYC).", "r²SCAN+SOC single point with density of states (18 atoms, 3×3×3 k-mesh, 6×6×6 k-mesh for the density of states): 78 s on 16 vCPUs (AMD EPYC).", "Together these used 2.8 vCPU-hours."]}}